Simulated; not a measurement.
{"formula": "CrTa3Se8", "space_group": "P-6m2", "property": "relaxed structure and formation energy", "method": {"name": "r²SCAN+rVV10", "program": "dft", "known_error": "On layered crystals in our tests, it missed measured formation enthalpies by 0.08 eV per atom and volumes by 1.9% on average. Its competing phases and elements may have used any of our builds. Put on one zero, their energies agreed within 0.13 meV per atom in nine of ten, but about one magnetic run in fifty ended in another state."}, "notes": ["A learned potential took the relaxation's first steps, and DFT finished it. No distortion of lower symmetry was looked for, except any that an order of spins or orbitals brings, so the crystal may be unstable against one.", "The hull is built from a list of measured and predicted phases of these elements, in the same method. Most of those were relaxed by a learned potential and then loosely by DFT, which in a few left the potential's cell as it was.", "In our tests the cohesive energies of 22 transition metals missed by 0.4 eV per atom on average, and a compound carries its elements' errors in proportion.", "The states at the Fermi level are averaged over about 0.1 eV.", "A label such as Ta1 counts that element's sites, in the structure's order.", "The formation energy is relative to antiferromagnetic bcc Cr, bcc Ta and trigonal Se.", "Our list of phases has no other structure of this formula, so none was compared.", "Without a U, r²SCAN+rVV10 can turn an insulating sulfide or selenide with moments into a metal, as r²SCAN did GaV₄S₈ in our tests, though most such metals had no gap in HSE06 either.", "r²SCAN+rVV10 can give a metal moments that are too large, or that the real one lacks, and can choose the wrong order."], "caution": "Some of these results are doubtful; see the notes after them.", "values": {"formation_energy_eV_per_atom": -0.83, "energy_above_hull_meV_per_atom": 62, "cohesive_energy_eV_per_atom": 5.03, "band_gap_eV": 0.0, "states_at_fermi_level_per_eV_per_atom": 0.42, "unenhanced_sommerfeld_coefficient_mJ_per_K2_per_mol_of_atoms": 0.99, "density_g_per_cm3": 7.81, "volume_Å3_per_atom": 21.72, "magnetic_order": "ferrimagnetic", "kind_of_order_is_decided_in_this_method": false, "net_moment_μB_per_formula_unit": 0.79, "dimensions_of_bonding": 2, "is_polar": false, "nearest_neighbours_Å": {"Cr–Se": 2.5, "Ta–Se": 2.59}, "neighbours": {"Cr": "6 Se at 2.50 Å [CrSe₆ trigonal prism]", "Ta1 and Ta2": "6 Se at 2.59 to 2.60 Å and 6 Ta at 3.43 Å [TaSe₆ trigonal prism]", "Se1, Se3 and Se4": "3 Ta at 2.59 to 2.60 Å", "Se2": "3 Cr at 2.50 Å"}, "shortest_distances_of_other_pairs_Å": {"Cr–Cr": 3.43}, "lowest_mixture_of_other_formulas": [{"formula": "TaSe2", "space_group": "P6_3/mmc", "share_of_atoms": 0.5, "formation_energy_eV_per_atom": -0.938, "structure_is_from": "the Materials Project"}, {"formula": "CrTaSe4", "space_group": "P2/m", "share_of_atoms": 0.5, "formation_energy_eV_per_atom": -0.846, "structure_is_from": "Alexandria"}], "energy_above_that_mixture_meV_per_atom": 62}, "structure": {"cell": {"a": 3.433, "c": 25.543}, "sites": [["Cr", "1a", 0, 0, 0], ["Ta", "1d", "1/3", "2/3", 0.5], ["Ta", "2g", 0, 0, 0.245], ["Se", "2g", 0, 0, 0.4345], ["Se", "2h", "1/3", "2/3", 0.0597], ["Se", "2i", "2/3", "1/3", 0.1799], ["Se", "2i", "2/3", "1/3", 0.3108]], "relaxed_in": "r²SCAN+rVV10", "before_relaxation": {"source": "a calculated one, made by putting other elements into a structure from the Materials Project or the Crystallography Open Database and relaxing it with the learned potential PET-OMat", "space_group": "P-6m2", "cell": {"a": 3.45, "c": 26.876}, "sites": [["Cr", "1a", 0, 0, 0], ["Ta", "1d", "1/3", "2/3", 0.5], ["Ta", "2g", 0, 0, 0.248], ["Se", "2g", 0, 0, 0.4374], ["Se", "2h", "1/3", "2/3", 0.0564], ["Se", "2i", "2/3", "1/3", 0.1854], ["Se", "2i", "2/3", "1/3", 0.3106]]}}, "notes_on_the_results": {"notes": ["Through its 6 Se, Cr shares edges with 6 Cr. Through its 6 Se, each Ta shares edges with 6 Ta.", "The strongest bonds, judged by their lengths, form layers, and the shortest contact between those is Se–Se at 3.66 Å.", "The magnetic order is undecided, since the lowest states are too close to rank with confidence.", "In its magnetic order, a distortion shifts atoms by up to 0.01 Å, which is averaged out in the structure that is given.", "Its bands and formation energy have no values with spin–orbit coupling, since the further runs for that didn't find the crystal's magnetic state again. Those runs have no gap, with the coupling or without it."]}, "run_times": {"relaxation_and_ground_state": ["r²SCAN+rVV10 single point, 12 runs: from 30 s (12 atoms, 288 k-points, light settings) to 4.6 min (24 atoms, 100 k-points, spin-polarised, light settings) on 4 vCPUs, summing to 21 min.", "r²SCAN+rVV10 single point, 7 runs (spin-polarised, light settings): from 54 s (24 atoms, 144 k-points) to 2.4 min (48 atoms, 72 k-points) on 16 vCPUs, summing to 11 min.", "r²SCAN+rVV10 single point, 2 runs (48 atoms, spin-polarised, light settings): 10 s (144 k-points) and 10 s (72 k-points) on one H100 GPU.", "r²SCAN+rVV10 relaxation, 8 runs (spin-polarised): from 16 s (12 atoms, 242 k-points, 2 steps) to 6.0 min (24 atoms, 196 k-points, 5 steps) on 16 vCPUs, summing to 23 min.", "r²SCAN+rVV10 relaxation, 2 runs (12 atoms, spin-polarised): 2.7 min (392 k-points, 3 steps) and 6.4 min (192 k-points, 8 steps) on 4 vCPUs (Intel Xeon).", "r²SCAN+rVV10 relaxation (24 atoms, 144 k-points, spin-polarised, 8 steps): 13 s on one H100 GPU.", "r²SCAN+rVV10 single point (24 atoms, 100 k-points, spin-polarised, light settings): 18 min on 4 vCPUs (Intel Xeon).", "r²SCAN+rVV10 single point with band energies (24 atoms, 196 k-points, bands at 121 k-points, spin-polarised): 6.2 min on 16 vCPUs (AMD EPYC).", "r²SCAN+rVV10 single point with density of states (24 atoms, 75 k-points, 600-point k-mesh for the density of states, spin-polarised): 1.8 min on 16 vCPUs (AMD EPYC).", "r²SCAN+rVV10+SOC single point with density of states (24 atoms, 75 k-points, 600-point k-mesh for the density of states): 4.3 min on one H100 GPU.", "Together these used 14 vCPU-hours and 4.8 min of an H100."]}}